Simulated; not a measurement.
{"formula": "Y(HSeO3)(SeO3)·2H2O", "space_group": "P2_12_12_1", "property": "relaxed structure and formation energy", "method": {"name": "r²SCAN+rVV10", "program": "dft", "known_error": "On layered crystals in our tests, it missed measured formation enthalpies by 0.08 eV per atom and volumes by 1.9% on average. Its competing phases and elements may have used any of our builds. Put on one zero, their energies agreed within 0.13 meV per atom in nine of ten, but about one magnetic run in fifty ended in another state."}, "notes": ["The hull is built from a list of measured and predicted phases of these elements, in the same method. Most of those were relaxed by a learned potential and then loosely by DFT, which in a few left the potential's cell as it was.", "In our tests the cohesive energies of 22 transition metals missed by 0.4 eV per atom on average, and a compound carries its elements' errors in proportion.", "The formation energy leaves out zero-point energy, which matters with so much hydrogen.", "A label such as H1 counts that element's sites, in the structure's order.", "Our list of phases has no other structure of this formula, so none was compared.", "The gap in r²SCAN+rVV10 is typically 20 to 30% too narrow, by our tests."], "structure": {"cell": {"a": 6.558, "b": 6.874, "c": 15.908}, "sites": [["Y", "4a", 0.124, 0.1176, 0.2163], ["H", "4a", 0.0246, 0.4265, 0.0986], ["H", "4a", 0.0456, 0.253, 0.8966], ["H", "4a", 0.106, 0.2583, 0.0375], ["H", "4a", 0.1889, 0.1683, 0.5488], ["H", "4a", 0.1815, 0.0759, 0.9167], ["Se", "4a", 0.1299, 0.3242, 0.4242], ["Se", "4a", 0.1528, 0.3777, 0.727], ["O", "4a", 0.0323, 0.8883, 0.6993], ["O", "4a", 0.0608, 0.2082, 0.5192], ["O", "4a", 0.105, 0.9071, 0.0993], ["O", "4a", 0.0871, 0.1674, 0.9423], ["O", "4a", 0.1093, 0.3099, 0.0959], ["O", "4a", 0.1459, 0.1204, 0.3639], ["O", "4a", 0.1866, 0.4396, 0.2596], ["O", "4a", 0.192, 0.7992, 0.2663]], "relaxed_in": "r²SCAN+rVV10", "before_relaxation": {"source": "a measured one from the Crystallography Open Database", "space_group": "P2_12_12_1", "cell": {"a": 6.548, "b": 6.899, "c": 16.202}, "sites": [["Y", "4a", 0.1244, 0.1113, 0.2164], ["H", "4a", 0.0082, 0.3906, 0.1036], ["H", "4a", 0.0606, 0.2574, 0.8959], ["H", "4a", 0.1278, 0.2899, 0.0456], ["H", "4a", 0.1766, 0.1951, 0.5407], ["H", "4a", 0.1853, 0.0941, 0.9174], ["Se", "4a", 0.1376, 0.3156, 0.4203], ["Se", "4a", 0.1535, 0.3837, 0.7273], ["O", "4a", 0.0328, 0.8927, 0.7015], ["O", "4a", 0.0716, 0.2051, 0.5135], ["O", "4a", 0.094, 0.9055, 0.1002], ["O", "4a", 0.1073, 0.1896, 0.9426], ["O", "4a", 0.1169, 0.3068, 0.098], ["O", "4a", 0.1446, 0.1143, 0.3611], ["O", "4a", 0.186, 0.4352, 0.2586], ["O", "4a", 0.1887, 0.7917, 0.2645]]}}, "values": {"formation_energy_eV_per_atom": -1.501, "energy_above_hull_meV_per_atom": 0, "cohesive_energy_eV_per_atom": 4.26, "band_gap_eV": 5.05, "gap_is_direct": false, "least_direct_gap_eV": 5.15, "density_g_per_cm3": 3.52, "volume_Å3_per_atom": 11.21, "magnetic_order": "none", "dimensions_of_bonding": 2, "is_polar": false, "nearest_neighbours_Å": {"H–O": 0.97, "Se–O": 1.68, "Y–O": 2.27}, "neighbours": {"Y": "8 O at 2.27 to 2.44 Å", "H1, H2 and H5": "1 O at 0.97 to 0.98 Å, facing 1 O at 1.84 to 1.95 Å (O–H···O 163 to 176°)", "H3 and H4": "1 O at 0.99 to 1.00 Å, facing 1 O at 1.64 to 1.66 Å (O–H···O 177°)", "Se1 and Se2": "3 O at 1.68 to 1.77 Å [SeO₃ trigonal pyramid]", "O1 and O6": "1 Se at 1.69 to 1.70 Å and 1 Y at 2.27 to 2.35 Å", "O2": "1 H at 1.00 Å and 1 Se at 1.77 Å", "O3": "1 H at 1.66 Å (bonded to another atom), 1 Se at 1.68 Å and 1 Y at 2.36 Å", "O4": "2 H at 0.97 Å (105° apart)", "O5": "2 H at 0.98 and 0.99 Å (109° apart) and 1 Y at 2.33 Å", "O7 and O8": "1 Se at 1.70 to 1.72 Å and 2 Y at 2.35 to 2.44 Å"}, "shortest_distances_of_other_pairs_Å": {"Y–Y": 3.95}, "lowest_mixture_of_other_formulas": [{"formula": "Y2(SeO3)3", "space_group": "P-1", "share_of_atoms": 0.438, "formation_energy_eV_per_atom": -2.084, "structure_is_by_analogy": true}, {"formula": "H2O", "space_group": "R-3", "share_of_atoms": 0.375, "formation_energy_eV_per_atom": -1.067, "structure_is_from": "the Materials Project"}, {"formula": "H2SeO3", "space_group": "P2_12_12_1", "share_of_atoms": 0.188, "formation_energy_eV_per_atom": -0.918, "structure_is_from": "the Materials Project"}], "energy_above_that_mixture_meV_per_atom": -17}, "measured": ["Measured at 120 K: a = 6.548 Å, b = 6.899 Å and c = 16.202 Å (Harrison, Acta Crystallographica E, 2006; COD 2209682). The relaxed volume is 2.0% smaller. In the measured cell, the relaxed fractional coordinates put every atom but H within 0.21 Å of its measured place, and every H within 0.30 Å. A measured place of H is often rough, above all where it was found with X-rays, which hardly see H and put it too near the atom that it is bonded to.", "Measured: volume 11.44 Å³/atom (120 K, diffraction)."], "notes_on_the_results": {"notes": ["DFT reaches this structure both by itself and after a learned potential has taken the relaxation's first steps. No distortion of lower symmetry was looked for, except any that an order of spins or orbitals brings, so the crystal may be unstable against one.", "Through its 8 O, Y shares edges with 2 Y and 1 Se, and corners with 5 Se. Through its 3 O, Se1 shares corners with 2 Y. Through its 3 O, Se2 shares an edge with 1 Y, and corners with 3 Y.", "The strongest bonds, judged by their lengths, form layers and separate H₂O groups, and the shortest contact between those is H–O at 1.64 Å. Between atoms other than H it is O–O at 2.64 Å.", "The formation energy is relative to hcp Y (ferromagnetic in r²SCAN+rVV10, unlike the real metal; the moments lower that metal by about 40 meV per Y atom), H₂ molecules, trigonal Se and O₂ molecules.", "The relaxed crystal is itself among the listed phases, one from the Materials Project, and the Materials Project or the COD lists a sample in its space group.", "No moments survive from a start with parallel spins.", "The band gap is indirect, from the zone-boundary point k = (0, 0, 0.5) to a point near k = (0, 0.42, 0). The least direct gap lies at Γ. Here k is in the reciprocal axes of the conventional cell."]}, "run_times": {"relaxation_and_ground_state": ["The learned potential PET-MAD, first guess at the structure, which DFT may not use (64 atoms): 32 s on 4 vCPUs (Intel Xeon).", "r²SCAN+rVV10 single point, 2 runs (64 atoms, 18 k-points, spin-polarised): 24 to 33 s each on 16 vCPUs (AMD EPYC).", "r²SCAN+rVV10 relaxation, 4 runs (64 atoms): from 10 s (8 k-points, 3 steps) to 52 s (18 k-points, 10 steps) on 16 vCPUs (AMD EPYC), summing to 2.2 min.", "r²SCAN+rVV10 single point with band energies, 3 runs (64 atoms, 18 k-points): from 18 s (bands at 7 k-points) to 35 s (bands at 29 k-points) on 16 vCPUs (AMD EPYC), summing to 88 s.", "Together these used 76 vCPU-minutes."]}}